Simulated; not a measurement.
{"formula": "CuCdAlTe3", "space_group": "Cm", "property": "point defect", "of": {"defect": "Te vacancy", "site": ["Te", "2a", 0.8347, 0, 0.606]}, "method": {"name": "r²SCAN+rVV10 supercell at one k-point, searched from several starting structures in PBEsol, corrected for its size, and set against HSE06's band edges", "program": "VASP 6.6.1, with our DFT code for the band edges and the permittivity, and pydefect 0.10.1 for the correction", "known_error": "Seven anion vacancies' levels were 0.6 eV from measured ones on average; formation energies were 0.5 eV off for Schottky and Frenkel pairs, nearly all in halides, and a like calculation of neutral oxygen vacancies was 0.8 eV off."}, "notes": ["Charges from +2 to −4 were calculated, in a supercell of 48 atoms whose images lie 10.7 Å apart. There, at one mean-value k-point, away from Γ, VASP relaxed 22 defect structures with PBEsol, and then, with r²SCAN+rVV10, the best at each charge that the defect held. A relaxation stops, often at its first step in the second functional, once it is predicted to gain under 4 meV more in the first or 8 meV in the second, and that gain is counted. One that runs out of steps may have up to 50 meV left. The size correction (after Kumagai and Oba) uses a static permittivity of 10.5 to 10.7 by axis. Of three sites it is on the one that is lowest at a charge of +2, by 0.06 and 0.20 eV in PBEsol. Its other charges were started only there, and on another site its levels may differ.", "The remaining notes are on the crystal's structure and ground state.", "r²SCAN+rVV10 puts Cu's and Ag's filled d levels too high, so such a compound's gap is typically 0.6 to 1.1 eV too narrow, and can close."], "caution": "Some of these results are doubtful; see the notes after them.", "structure": {"cell": {"a": 14.451, "b": 4.342, "c": 6.21, "beta": 115.33}, "sites": [["Cu", "2a", 0, 0, 0], ["Cd", "2a", 0.3326, 0, 0.3168], ["Al", "2a", 0.6598, 0, 0.6341], ["Te", "2a", 0.1513, 0, 0.8802], ["Te", "2a", 0.5046, 0, 0.2199], ["Te", "2a", 0.8347, 0, 0.606]], "relaxed_in": "r²SCAN+rVV10", "starting_structure": "a calculated one, made by putting other elements into a structure from the Materials Project or the Crystallography Open Database and relaxing it with the learned potential PET-OMat"}, "values": {"host_band_gap_eV": 1.51, "stable_charges": [0, -2], "further_charges_may_be_stable": true, "transition_levels": [{"charges": "0/-2", "above_valence_band_eV": 1.04, "below_conduction_band_eV": 0.47}], "formation_energy_with_fermi_level_at_valence_band_top_eV": {"+2": 2.52, "+1": 3.18, "0": 2.49, "-1": 3.56, "-2": 4.58, "-3": 6.83}, "formation_energy_with_fermi_level_in_mid_gap_eV": 2.49, "growth_for_these_energies": {"favours_the_defect": "most", "chemical_potentials_from_elements_at_0_K_eV": {"Te": -0.34}, "in_equilibrium_with": ["the phases into which the crystal would decompose, in its place", "elemental Cu", "solid CdTe from the Materials Project", "solid CuAlTe₂ from the Materials Project", "solid CdAl₂Te₄ from the Materials Project"]}, "opposite_growth": {"chemical_potentials_from_elements_at_0_K_eV": {"Te": 0.0}, "in_equilibrium_with": ["the phases into which the crystal would decompose, in its place", "elemental Te"], "adds_to_formation_energy_eV": 0.33}}, "ground_state": {"method": "r²SCAN+rVV10", "program": "our DFT code", "energy_above_hull_meV_per_atom": 16, "magnetic_order": "none"}, "repeats": [{"of": "the study of a defect", "report": ["With r²SCAN+rVV10, our DFT code recomputed the charge states that are stable or nearly so, on VASP's structures, with its own PAW files and elemental energies. The conditions of growth, the permittivity and HSE06's shift of the band edges weren't recomputed. Our DFT code's orbitals weren't examined, so VASP's runs decide which states count, and which of them move with a band edge. VASP's values are in brackets. Counting from the valence-band top, it has (+2/0) at 0.03 eV; (0/−2) at 1.04 eV, where VASP has (0/−2) at 1.04 eV. The defect's formation energy in mid-gap is 2.60 eV (2.49 eV), and its emission peaks at 0.79 eV (0.79 eV). The band is 0.26 eV wide (0.26 eV) at 300 K, but that keeps the phonons' energy from VASP's forces. The light is that of the transition that was picked from VASP's levels, and its relaxation is 0.23 eV (0.23 eV).", "The light's figures are only for information in both codes.", "The repeat doesn't remove any doubt that the notes give."], "run_times": {"this_calculation": ["Our DFT code, r²SCAN+rVV10 single point, 6 runs (1 k-point): from 30 s (47 atoms, charged cell) to 56 s (47 atoms, spin-polarised, charged cell) on 4 vCPUs (AMD EPYC), summing to 4.0 min.", "pydefect, finite-size charge corrections, 4 runs: 2 s each on 4 vCPUs (Intel Xeon), summing to 8 s.", "Our DFT code, r²SCAN+rVV10 single point with band energies, 2 runs (6 atoms, 135 k-points): 15 s (bands at 4 k-points) and 19 s (bands at 26 k-points) on 4 vCPUs (AMD EPYC).", "Together these used 19 vCPU-minutes."]}}], "notes_on_the_results": {"notes": ["Aligned by the mean electrostatic potential, HSE06's valence-band top lies 0.43 eV below r²SCAN+rVV10's, and its conduction-band bottom 0.10 eV above r²SCAN+rVV10's, whose gap is 0.98 eV with the supercell's settings. These values leave out spin–orbit coupling, which narrows the ground state's gap by 0.10 eV. Unless it is said below, a deep level stays put while those edges move, so its depth changes by that edge's shift.", "The level (0/−2) takes more than one electron at once, but there the charge −1 lies 0.03 eV higher, so near that a negative U isn't shown. No positive state was found to be stable in the gap (though the crossing (+2/0) lies only 0.01 eV inside the valence band).", "At a charge of 0, its nearest Cu (at first 2.59 Å away) moves about 0.6 Å outwards, its nearest Al (at first 2.61 Å away) moves about 0.35 Å inwards, and its 2 nearest Cd (at first 2.81 Å away) move about 0.8 Å inwards. At a charge of −2, one Cd atom nearby moves 1.9 Å towards the site, and then has 1 Al at 2.66 Å, 1 Cu at 2.76 Å, 1 Cd at 2.83 Å and 1 Te at 3.03 Å, while one other Cd atom moves 1.6 Å.", "At a charge of +2 it or the atoms near it can rearrange, but the best such structure that was found misses being stable by 0.02 eV where it comes nearest: its nearest Cu (at first 2.59 Å away) moves about 0.6 Å outwards, its nearest Al (at first 2.61 Å away) moves about 0.7 Å outwards, and its 2 nearest Cd (at first 2.81 Å away) move about 0.55 Å outwards.", "These energies put the crystal 16 meV per atom above its competing phases of other formulas, which is within the functional's error, so it is taken as level with them, which narrows the chemical potentials' range or fixes them.", "The following capture's numbers are only for information, and aren't settled, since its level may in truth be shallow. At a charge of −2 the defect can capture a hole from the valence-band top, which frees 1.02 eV. The atoms then move, by 18.0 amu^½ Å in mass-weighted distance, and give 0.23 eV to phonons, so the emission peaks at 0.79 eV. Of that relaxation, 0.04 eV is the correction for the cell's size, mostly for the ions' polarisation beyond it. The motion and its forces are only those within the cell. By the forces that set off that motion, the phonons' mean energy is 18 meV, and so the Huang–Rhys factor is 13. That makes the band 0.15 eV wide at half its height in the cold, and 0.26 eV at 300 K. The two states' parabolas cross 0.70 eV up, which is the classical barrier to capture without light. Any error in HSE06's gap passes into these energies. This capture is at the level (−1/−2), 1.02 eV above the valence-band top and 0.50 eV below the conduction-band bottom. That isn't among the levels above, since the state at a charge of −1 misses being stable by 0.03 eV where it comes nearest. In that state, with one unpaired electron and 50% of the atoms' spin on one Al, one Cd and one Te, one Cd atom nearby moves 1.2 Å towards the site, and then has 1 Cd at 2.83 Å, 1 Al at 2.90 Å and 3 Te at 3.03 to 3.20 Å, while one other Cd atom moves 0.6 Å towards the site.", "With the Fermi level at the valence-band top, the formation energy is 8.74 eV at a charge of −4. By these runs that charge is never stable, and in a larger cell the defect may not keep it.", "The size correction reaches 1.9 eV, so the energy at a charge of −3 is less sure. Only the nearest neighbours are listed, so longer bonds may be left out."]}, "run_times": {"this_property": ["Our DFT code, r²SCAN single point, 2 runs (6 atoms): 11 s (48 k-points) and 22 s (243 k-points) on 4 vCPUs (AMD EPYC).", "Our DFT code, r²SCAN single point with band energies, 3 runs (6 atoms): from 10 s (48 k-points, bands at 5 k-points) to 23 s (48 k-points, bands at 110 k-points) on 4 vCPUs (AMD EPYC), summing to 46 s.", "Our DFT code, HSE06 single point with band energies (6 atoms, 72 k-points, bands at 1 k-point): 59 s on 16 vCPUs (AMD EPYC).", "Our DFT code, r²SCAN DFPT Γ-point phonons, permittivity and Born charges with their ground state (6 atoms, 135 k-points, further k-points of its own for the field's response): 52 s on 16 vCPUs (AMD EPYC).", "pydefect, finite-size charge corrections, 26 runs: 2 to 4 s each on 4 vCPUs, summing to 64 s.", "Its runs, timed or not, include those on the perfect crystal, and any on an element, but not those behind its hull of competing phases."]}}